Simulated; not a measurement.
{"formula": "YbSe2", "space_group": "P4/nmm", "property": "band gap", "method": {"name": "HSE06, without phonons or spin–orbit coupling", "program": "dft", "known_error": "In our tests HSE06 left no gap in two magnets that are measured to have one of about 1 eV or more."}, "notes": ["The calculation keeps the crystal's symmetry, so it could miss a gap that needs orbitals or charges to order, or atoms to pair.", "The remaining notes are on the crystal's structure and ground state.", "r²SCAN binds trivalent Yb too weakly, by about 0.6 eV for each Yb atom beyond its usual error, and divalent YbCl₂ by 0.4, in our tests against measurement. It also puts Yb's filled 4f levels too high, which narrows the gap of a compound of divalent Yb or closes it.", "r²SCAN can give a metal moments that are too large, or that the real one lacks, and can choose the wrong order."], "caution": "The crystal's structure or ground state is in some doubt; see the notes after the results.", "values": {"band_gap_eV": 0.0, "sizes_of_the_largest_moments_within_atomic_spheres_μB": {"Yb": 0.71}}, "structure": {"origin_choice": 2, "cell": {"a": 3.977, "c": 8.625}, "sites": [["Yb", "2c", 0.25, 0.25, 0.2897], ["Se", "2a", 0.75, 0.25, 0], ["Se", "2c", 0.25, 0.25, 0.6331]], "relaxed_in": "r²SCAN", "starting_structure": "a calculated one from the Materials Project"}, "ground_state": {"method": "r²SCAN", "program": "dft", "energy_above_hull_meV_per_atom": 40, "band_gap_eV": 0.0, "band_gap_with_spin_orbit_eV": 0.0, "magnetic_order": "ferromagnetic", "kind_of_order_is_decided_in_this_method": false}, "notes_on_the_results": {"notes": ["Neither spin has a gap at the Fermi level in HSE06.", "The remaining notes are on the crystal's structure and ground state.", "Learned potentials relaxed some other structures of this formula and put them higher, and DFT didn't calculate them, so one may still be lower.", "A distortion to a lower symmetry strains the crystal by up to 0.4%, which is averaged out in the structure that is given.", "With an open 4f shell on Yb, the crystal may really have a gap: in our tests r²SCAN left none in NaYbS₂, to which HSE06 gave 2.2 eV.", "Spin–orbit coupling takes the ground state's density of states at the Fermi level from 1.48 to 2.84 per eV per atom. So large a change may come from a sharp peak, and is then unreliable.", "Spin–orbit coupling takes the ground state's largest spin moment from 0.53 to 0.34 μB."]}, "run_times": {"this_property": ["HSE06 single point with band energies (6 atoms, 120 k-points, bands at 12 k-points, spin-polarised): 13 min on 16 vCPUs (AMD EPYC)."]}}